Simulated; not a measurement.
{"formula": "AgHg5O6", "space_group": "P-1", "property": "magnetic ground state among collinear orders", "method": {"name": "r²SCAN+rVV10", "program": "dft", "known_error": "On insulators without a U in our tests, it told rightly whether a magnet has a net moment or is an antiferromagnet in 124 of 135, missed measured ordered moments by 0.4 μB on average, and gave an order to 9 of 22 that really have none. Its competing phases and elements may have used any of our builds. Put on one zero, their energies agreed within 0.13 meV per atom in nine of ten, but about one magnetic run in fifty ended in another state."}, "notes": ["The moments are spins alone, and a site's is that within a sphere whose radius is about 0.4 of its atom's shortest bond.", "A label such as O1 counts that element's sites, in the structure's order.", "The values with spin–orbit coupling rest on a further run, with no atom moved and the spins started along c. All the others leave it out.", "Without a U, the gap in r²SCAN+rVV10 of a compound with moments on an open d shell can be several times too narrow."], "caution": "Some of these results are doubtful; see the notes after them.", "structure": {"cell": {"a": 5.914, "b": 5.986, "c": 6.136, "alpha": 93.5, "beta": 118.62, "gamma": 100.91}, "sites": [["Ag", "1a", 0, 0, 0], ["Hg", "1h", 0.5, 0.5, 0.5], ["Hg", "2i", 0.1717, 0.5166, 0.8533], ["Hg", "2i", 0.3367, 0.0068, 0.6748], ["O", "2i", 0.0295, 0.789, 0.6977], ["O", "2i", 0.314, 0.2567, 0.0233], ["O", "2i", 0.3526, 0.7595, 0.3208]], "relaxed_in": "r²SCAN+rVV10", "starting_structure": "a calculated one from the Alexandria database"}, "values": {"magnetic_order": "antiferromagnetic", "kind_of_order_is_decided_in_this_method": true, "net_moment_μB_per_formula_unit": 0.0, "site_moments_μB": {"Ag": [0.39, -0.39], "O1": [0.12, -0.12], "O2": [0.13, -0.13]}, "with_spin_orbit": {"sizes_of_spin_moments_μB": {"Ag": 0.38}}, "without_it_on_the_same_k_points": {"sizes_of_spin_moments_μB": {"Ag": 0.39}}, "list_of_orders_from_another_structure_or_filling": [{"order": "spins opposed in all of the Ag–Ag pairs at 5.93 Å and none at 5.97 Å", "energy_meV_per_magnetic_atom": -6.9}, {"order": "the ground state's order (spins opposed in all of the Ag–Ag pairs at 5.93 Å and half at 5.97 Å)", "energy_meV_per_magnetic_atom": -6.9}, {"order": "spins opposed in all of the Ag–Ag pairs at 5.93 Å and all at 5.97 Å", "energy_meV_per_magnetic_atom": -6.0}, {"order": "spins opposed in none of the Ag–Ag pairs at 5.93 Å and half at 5.97 Å", "energy_meV_per_magnetic_atom": -3.4}, {"order": "parallel spins", "energy_meV_per_magnetic_atom": 0}]}, "ground_state": {"method": "r²SCAN+rVV10", "program": "dft", "energy_above_hull_meV_per_atom": 40}, "notes_on_the_results": {"notes": ["By their coarse meshes of k-points, the list's energies can be several meV off.", "The runs in the list of orders had another structure, spin state or filling of the orbitals than the ground state, so their energies don't measure the coupling of its spins.", "The crystal's relaxation began in space group C2/m with 12 atoms in the primitive cell, and didn't keep that symmetry.", "Spins are opposed in all of the Ag–Ag pairs at 5.91 Å and in all at 5.99 Å. The spins form alternating (1 −1 0) layers, 4.4 Å apart.", "This is the lowest state found from seven collinear starts. The list's distances and energies, per Ag, are from rougher runs with fewer k-points, on the structure to which parallel spins first relaxed. With the two compared states relaxed and with the full k-points, this state lies 2.8 meV per Ag below parallel spins. The list leaves out further states, from −3.3 up.", "Parallel spins gain 153 meV per Ag by a distortion that changes the crystal's symmetry, to which an opposed order led, and the comparison allows for that."]}}